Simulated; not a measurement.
{"material": "amorphous SiO₂/largely crystalline HfO₂ with an oxide layer of 75% Pa and 25% B", "family": "dipole layers between amorphous silica and largely crystalline hafnia", "design": {"dopant": "B", "codopant": "Pa", "share": 75}, "added_cations_1e14_per_cm2": {"B": 1.81, "Pa": 5.44}, "method": "Learned potentials made this structure. NEP89 quenched the two films, and PET-MAD relaxed them, and then, with every mass set to 25 u, melted the middle of the stack at 5000 K, held it at 3200 K for 4.5 ps, cooled it to 1400 K in 9 ps and then to 100 K, and relaxed it. r²SCAN at 500 eV (PAW, Γ point, dipole correction) then relaxed it for up to 12 steps, towards 0.12 eV/Å. Atoms tagged 0 stayed where the potentials put them, and those tagged 2 moved as one body. The undoped stacks' and crystalline oxides' values were calculated beforehand in the DFT code, with the same PAW files. A threshold shift is the vacuum step of a blank, which is the same stack with a layer of HfO₂, less this stack's.", "check_against_measurements": "This method missed its check: for six elements, differences between mean shifts were 0.32 V off, where 0.25 was allowed and predicting no change gives 0.44. That supports a large change's direction, and not its size. The other quantities are unchecked. No measured shift was compared for B. No measured shift was compared for Pa.", "limits": "There is no silicon channel, gate metal or fixed charge, and the layer was put at the interface by hand. The potentials have no explicit long-range electrostatics. PET-MAD's energies favour large dipoles more than r²SCAN's do, so it probably exaggerates differences between layers. The slab's free faces can set its gap. The melt's height is fixed by an assumed volume for each oxide, which the added thickness mostly repeats.", "note": "This is one small glass. Its step scatters from glass to glass by 0.6 to 1.2 V, depending on the layer, so only the mean of many is a prediction. A state's shares are as the DFT code divides it among the atoms, and another division would give other shares.", "zero_of_the_shifts": "The blank only adds HfO₂ to HfO₂, which should shift nothing, yet its vacuum step lies 0.26 ± 0.05 V from that of the stack with no layer, for an unknown cause. So the zero of these shifts is unsure by about that much, and those from the blank were mostly more negative than the measured ones. This layer's mean shift is negative from the blank and positive from the stack with no layer, so the calculation doesn't show which way it moves a threshold.", "threshold_shift_of_all_cells_V": {"mean": -0.244, "standard_error": 0.064, "cells": 126, "mean_from_the_stack_with_no_layer": 0.022}, "r2SCAN": {"vacuum_step_hafnia_less_silica_eV": -1.441, "slab_gap_eV": 2.522, "highest_filled_state_shares": {"O": 0.94, "Si": 0.0, "Hf": 0.05, "Pa": 0.01, "B": 0.0}, "lowest_empty_state_shares": {"O": 0.09, "Si": 0.0, "Hf": 0.0, "Pa": 0.9, "B": 0.0}, "threshold_shift_V": 0.09, "largest_force_left_eV_per_angstrom": 0.538, "dopants": {"B": {"effective_coordination_number": 2.99, "oxygen_bond_angstrom": 1.375, "share_of_its_oxygens_on_Si": 0.0, "share_of_its_oxygens_on_Hf": 0.67}, "Pa": {"effective_coordination_number": 5.15, "oxygen_bond_angstrom": 2.17, "share_of_its_oxygens_on_Si": 0.16, "share_of_its_oxygens_on_Hf": 0.77}}, "Si_O_Si_bridges": 44, "oxygens_on_one_Si": 8, "O_O_bonds": 0}, "structure_from_the_learned_potentials": {"cell_angstrom": [10.5, 10.5, 29.0], "elements": "O O O O Si O O Si O Si O Si O O O O O Si Si O O Si Si Si O Si O O O Si O O O Si Si O O O Si O Si O O Si O Si O O Si O O O O O Si O O O O O O Si O Si Si O O O Si O O Si O O Hf O O O O O Hf O Hf Hf O O O Hf Hf O Hf Hf O O Hf Hf O O O O O O O O O Hf O O Hf Hf O O O O O O O Hf O O O Hf Hf Hf O Hf Hf O O O Hf O O O Hf O O O Hf O Hf O Hf O O O O Pa Pa O B O O Pa B O O Pa O Pa O Pa O O O O O O O O", "tags": "11101010110011101010101001111111010100000111000000000001100111001111000111221212221211212222211111112212122121221211212111211122221221122111212211111111111111111111111111", "positions_angstrom": [[4.161, 8.638, 12.39], [7.877, 8.402, 9.435], [6.792, 2.071, 11.652], [5.884, 2.443, 5.376], [8.923, 1.852, 14.011], [0.564, 1.267, 5.291], [1.692, 1.274, 14.736], [8.22, 1.629, 8.176], [8.809, 5.978, 9.175], [5.467, 7.932, 11.708], [4.979, 0.571, 7.142], [3.121, 4.092, 7.559], [9.314, 9.825, 11.217], [0.583, 9.087, 9.64], [1.868, 7.112, 12.114], [8.508, 2.124, 5.137], [8.721, 7.116, 11.482], [9.2, 8.319, 5.754], [1.639, 8.164, 8.878], [8.0, 7.351, 5.147], [2.031, 1.132, 17.809], [5.835, 0.018, 8.395], [8.211, 8.615, 10.994], [1.862, 1.843, 8.654], [3.276, 1.653, 5.508], [4.465, 7.926, 8.881], [8.507, 2.091, 9.712], [3.447, 4.846, 8.934], [0.06, 5.327, 11.152], [1.524, 5.999, 11.006], [8.205, 4.334, 11.152], [1.526, 6.662, 9.502], [7.012, 6.582, 7.424], [9.042, 5.673, 10.755], [3.934, 6.487, 6.046], [3.114, 8.72, 9.26], [9.583, 1.3, 7.373], [5.411, 6.386, 5.352], [4.66, 1.943, 6.326], [0.157, 7.94, 5.104], [6.974, 6.236, 5.823], [9.882, 2.932, 14.883], [2.885, 2.387, 9.792], [8.207, 2.699, 11.212], [1.915, 0.639, 7.562], [9.534, 1.0, 5.77], [1.792, 3.168, 7.691], [2.84, 7.321, 5.187], [8.152, 7.243, 8.385], [7.395, 0.229, 7.988], [2.162, 9.77, 5.301], [4.149, 7.168, 7.488], [7.429, 4.682, 5.505], [3.195, 5.057, 6.271], [1.643, 8.293, 5.684], [5.462, 0.898, 9.709], [5.046, 7.247, 10.25], [9.048, 9.944, 5.502], [7.467, 2.858, 7.418], [6.739, 8.975, 11.599], [1.312, 6.645, 14.584], [5.342, 1.892, 11.002], [4.41, 3.12, 7.415], [1.981, 0.748, 5.916], [3.455, 3.871, 10.234], [0.725, 1.173, 9.748], [5.597, 8.973, 8.479], [9.176, 2.169, 12.412], [7.337, 3.072, 5.81], [9.196, 7.953, 7.356], [1.437, 8.235, 7.281], [0.351, 10.335, 10.642], [9.254, 0.312, 14.404], [2.152, 8.712, 18.056], [2.154, 0.551, 23.468], [0.402, 6.95, 23.892], [4.282, 1.301, 12.06], [2.158, 9.798, 21.884], [0.192, 0.782, 19.817], [5.655, 9.805, 21.88], [9.153, 0.553, 23.466], [5.655, 7.278, 22.081], [8.953, 10.233, 19.809], [5.654, 0.555, 23.464], [5.604, 8.116, 18.501], [2.182, 9.012, 14.317], [5.654, 2.028, 22.074], [8.51, 9.869, 16.415], [7.406, 8.392, 22.364], [7.405, 4.51, 23.837], [5.654, 5.805, 23.469], [0.406, 3.138, 22.366], [3.906, 4.509, 23.841], [7.44, 3.455, 20.248], [7.607, 7.524, 18.511], [3.157, 7.251, 13.705], [4.312, 0.556, 19.115], [7.853, 7.606, 16.518], [9.017, 3.838, 17.544], [0.363, 3.798, 20.083], [0.405, 4.508, 23.837], [9.155, 7.273, 22.071], [4.554, 10.455, 14.802], [7.408, 6.952, 23.891], [0.472, 8.687, 20.211], [7.405, 3.142, 22.363], [2.155, 7.271, 22.078], [7.039, 5.673, 18.999], [3.903, 8.39, 22.368], [9.017, 4.491, 19.454], [7.405, 9.76, 23.839], [0.403, 9.757, 23.835], [2.414, 3.726, 17.996], [2.155, 2.021, 22.076], [3.732, 6.415, 16.895], [3.838, 3.184, 20.171], [3.902, 6.951, 23.896], [5.688, 4.412, 19.728], [9.156, 2.024, 22.076], [8.532, 5.517, 14.594], [4.135, 5.752, 19.767], [2.221, 4.617, 19.774], [3.904, 3.141, 22.366], [0.401, 7.516, 18.117], [6.752, 9.624, 15.305], [3.806, 2.217, 18.14], [2.154, 5.801, 23.469], [5.654, 4.556, 21.882], [3.904, 1.701, 23.892], [3.906, 9.759, 23.841], [3.713, 7.383, 18.68], [7.404, 1.702, 23.889], [9.152, 9.801, 21.881], [3.794, 8.752, 20.254], [5.883, 9.936, 19.67], [9.156, 4.55, 21.88], [0.404, 1.699, 23.895], [3.822, 2.509, 16.083], [8.063, 4.009, 15.754], [5.281, 3.595, 17.953], [9.154, 5.804, 23.463], [9.371, 8.912, 18.219], [0.406, 8.387, 22.363], [2.157, 4.55, 21.885], [7.322, 0.703, 20.269], [8.626, 8.233, 13.78], [10.306, 8.84, 15.906], [6.966, 6.946, 14.653], [0.028, 8.726, 13.913], [5.992, 6.76, 12.703], [1.092, 5.743, 15.615], [2.549, 4.733, 11.245], [9.414, 6.438, 19.07], [0.772, 2.284, 16.431], [5.434, 9.431, 15.048], [4.96, 8.111, 14.919], [3.912, 5.513, 14.136], [3.026, 0.289, 13.415], [4.924, 3.453, 10.713], [1.946, 10.2, 19.642], [9.756, 0.99, 16.972], [3.99, 4.579, 16.037], [0.393, 6.142, 16.702], [1.783, 6.431, 19.164], [7.531, 2.422, 14.655], [7.304, 10.05, 18.067], [7.542, 8.568, 20.276], [6.298, 5.056, 15.77], [1.189, 10.314, 12.046], [1.662, 4.471, 15.578]]}, "structure_after_r2SCAN": {"cell_angstrom": [10.5, 10.5, 29.0], "elements": "O O O O Si O O Si O Si O Si O O O O O Si Si O O Si Si Si O Si O O O Si O O O Si Si O O O Si O Si O O Si O Si O O Si O O O O O Si O O O O O O Si O Si Si O O O Si O O Si O O Hf O O O O O Hf O Hf Hf O O O Hf Hf O Hf Hf O O Hf Hf O O O O O O O O O Hf O O Hf Hf O O O O O O O Hf O O O Hf Hf Hf O Hf Hf O O O Hf O O O Hf O O O Hf O Hf O Hf O O O O Pa Pa O B O O Pa B O O Pa O Pa O Pa O O O O O O O O", "tags": "11101010110011101010101001111111010100000111000000000001100111001111000111221212221211212222211111112212122121221211212111211122221221122111212211111111111111111111111111", "positions_angstrom": [[4.25, 8.243, 12.15], [7.92, 8.407, 9.439], [6.77, 2.025, 11.641], [5.884, 2.443, 5.376], [8.876, 1.678, 13.878], [0.564, 1.267, 5.291], [1.374, 1.128, 14.821], [8.22, 1.629, 8.176], [8.797, 5.945, 9.134], [5.608, 7.656, 11.539], [4.979, 0.571, 7.142], [3.121, 4.092, 7.559], [9.388, 9.758, 11.243], [0.679, 9.12, 9.662], [1.7, 7.172, 12.063], [8.508, 2.124, 5.137], [8.81, 7.051, 11.428], [9.2, 8.319, 5.754], [1.683, 8.157, 8.878], [8.0, 7.351, 5.147], [1.954, 1.01, 17.522], [5.835, 0.018, 8.395], [8.29, 8.557, 10.993], [1.862, 1.843, 8.654], [3.276, 1.653, 5.508], [4.528, 7.886, 8.853], [8.507, 2.064, 9.701], [3.472, 4.841, 8.931], [0.07, 5.216, 11.063], [1.478, 6.007, 10.968], [8.189, 4.29, 11.124], [1.491, 6.646, 9.458], [7.012, 6.582, 7.424], [9.056, 5.598, 10.695], [3.934, 6.487, 6.046], [3.176, 8.636, 9.309], [9.583, 1.3, 7.373], [5.411, 6.386, 5.352], [4.66, 1.943, 6.326], [0.157, 7.94, 5.104], [6.974, 6.236, 5.823], [9.776, 2.751, 14.795], [2.878, 2.403, 9.794], [8.174, 2.66, 11.178], [1.915, 0.639, 7.562], [9.534, 1.0, 5.77], [1.792, 3.168, 7.691], [2.84, 7.321, 5.187], [8.152, 7.243, 8.385], [7.395, 0.229, 7.988], [2.162, 9.77, 5.301], [4.149, 7.168, 7.488], [7.429, 4.682, 5.505], [3.195, 5.057, 6.271], [1.643, 8.293, 5.684], [5.416, 0.865, 9.732], [5.25, 7.064, 10.052], [9.048, 9.944, 5.502], [7.467, 2.858, 7.418], [6.81, 8.802, 11.637], [1.413, 6.659, 14.489], [5.292, 1.84, 11.042], [4.41, 3.12, 7.415], [1.981, 0.748, 5.916], [3.45, 3.887, 10.242], [0.724, 1.19, 9.747], [5.621, 8.973, 8.467], [9.18, 2.075, 12.322], [7.337, 3.072, 5.81], [9.196, 7.953, 7.356], [1.437, 8.235, 7.281], [0.417, 10.354, 10.672], [9.216, 0.144, 14.253], [2.11, 8.541, 17.651], [2.105, 0.37, 23.036], [0.352, 6.769, 23.46], [4.265, 1.249, 12.163], [2.108, 9.617, 21.452], [0.185, 0.598, 19.513], [5.606, 9.624, 21.448], [9.104, 0.372, 23.034], [5.605, 7.097, 21.649], [8.908, 10.119, 19.406], [5.605, 0.374, 23.032], [5.545, 7.878, 18.102], [2.321, 9.069, 14.13], [5.605, 1.847, 21.642], [8.513, 9.606, 16.073], [7.356, 8.211, 21.932], [7.356, 4.329, 23.405], [5.605, 5.624, 23.037], [0.357, 2.957, 21.934], [3.856, 4.328, 23.408], [7.377, 3.276, 19.838], [7.544, 7.325, 18.159], [3.255, 7.23, 13.576], [4.246, 0.384, 18.694], [7.94, 7.379, 16.202], [9.068, 3.574, 17.26], [0.334, 3.613, 19.605], [0.355, 4.327, 23.405], [9.106, 7.092, 21.639], [4.631, 10.255, 14.774], [7.358, 6.771, 23.459], [0.478, 8.493, 19.773], [7.356, 2.961, 21.931], [2.105, 7.09, 21.646], [7.003, 5.432, 18.544], [3.854, 8.209, 21.936], [8.968, 4.366, 19.151], [7.356, 9.579, 23.407], [0.354, 9.576, 23.402], [2.393, 3.538, 17.541], [2.105, 1.84, 21.644], [3.629, 6.21, 16.455], [3.804, 2.991, 19.712], [3.853, 6.77, 23.464], [5.632, 4.191, 19.288], [9.106, 1.843, 21.644], [8.507, 5.211, 14.323], [4.098, 5.554, 19.328], [2.2, 4.452, 19.339], [3.855, 2.96, 21.934], [0.322, 7.368, 17.668], [6.83, 9.278, 14.847], [3.775, 1.999, 17.663], [2.105, 5.62, 23.037], [5.605, 4.375, 21.45], [3.854, 1.52, 23.46], [3.856, 9.578, 23.409], [3.646, 7.185, 18.24], [7.354, 1.521, 23.457], [9.103, 9.62, 21.449], [3.739, 8.563, 19.817], [5.829, 9.744, 19.224], [9.106, 4.37, 21.448], [0.355, 1.518, 23.463], [3.758, 2.231, 15.522], [7.93, 3.819, 15.538], [5.242, 3.375, 17.466], [9.105, 5.623, 23.031], [9.267, 8.722, 17.923], [0.356, 8.206, 21.931], [2.107, 4.369, 21.452], [7.247, 0.551, 19.784], [8.885, 8.046, 13.723], [10.429, 8.675, 15.767], [7.117, 6.787, 14.325], [0.254, 8.694, 13.712], [6.209, 6.443, 12.44], [1.096, 5.607, 15.334], [2.558, 4.793, 11.234], [9.363, 6.276, 18.713], [0.468, 2.263, 16.521], [5.478, 9.177, 14.796], [4.979, 7.883, 14.686], [3.918, 5.386, 13.747], [3.032, 0.629, 13.775], [4.877, 3.412, 10.794], [1.928, 9.987, 19.247], [9.59, 0.787, 16.887], [3.968, 4.418, 15.557], [0.261, 5.846, 16.378], [1.735, 6.236, 18.7], [7.443, 2.205, 14.477], [7.16, 9.81, 17.588], [7.468, 8.421, 19.868], [6.233, 4.949, 15.436], [1.214, 10.386, 12.097], [1.696, 4.363, 15.19]]}, "run_times": ["melt and quench of 2 cells with the learned potential PET-MAD, 64 runs (170 atoms): 2,174 to 5,826 s each on 4 vCPUs (AMD EPYC, Intel Xeon).", "r²SCAN relaxation, 128 runs (170 atoms): 224 to 2,794 s each on 16 vCPUs (AMD EPYC, Intel Xeon).", "HSE06 single point, 4 runs (170 atoms): 547 to 1,471 s each on 16 vCPUs (AMD EPYC, Intel Xeon)."]}